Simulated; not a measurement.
{"formula": "Na2PbUF8", "space_group": "Pmmm", "property": "electric field gradients and quadrupole couplings", "method": {"name": "r²SCAN+U (U = 1 eV on uranium)", "program": "dft", "known_error": "In our tests on 74 crystals, none a known magnet or with a U, 83 quadrupole couplings lay typically 10% from the measured ones, but small ones can be far off, and in four salts with nearly degenerate d orbitals Fe's Mössbauer splittings were mostly 1.6 to 3 times too large."}, "notes": ["The gradients are for atoms at rest. Vzz is the tensor's principal value of largest size. A coupling is the size of eQVzz/h, for the isotope's tabulated quadrupole moment Q (Stone, IAEA, INDC(NDS)-0833, 2021). A site's number counts its element's sites in the structure's order.", "Spin–orbit coupling is left out, which can move the gradients at and beside Pb and U. In our tests it moved some heavy elements' by next to nothing, and Bi's in Bi₂Se₃ by over half.", "We haven't compared a gradient at Pb with measurement, so the known error doesn't cover it.", "The gradients are those of the magnetic state, whose order, uneven filling of the orbitals or slight distortion can give a site a gradient or an asymmetry that the structure's symmetry forbids. Where it makes a site's atoms differ, the largest is given. An NQR line leaves out the hyperfine field of that order, which would split it.", "The remaining notes are on the crystal's structure and ground state.", "The ground state's moments on uranium are the spins alone, without the orbital moments that spin–orbit coupling brings. The real moments on uranium, and their order, may be quite different, or they may vanish.", "In our tests on UO₂, CeO₂ and CeF₃, the gap in r²SCAN+U was about 1 to 3 eV too narrow (against the measured gaps in Chen and Kaltsoyannis, J. Phys. Chem. C 126, 11426, 2022; Lukens et al., Chemical Science, 2023; and Itoh et al., Journal of Luminescence, 2009).", "With spin–orbit coupling a gap in r²SCAN+U is usually too narrow, so it needn't be nearer the real one than the gap without.", "r²SCAN+U can choose the wrong magnetic order, or give one to a crystal that really has none."], "caution": "Some of these results are doubtful; see the notes after them.", "values": {"sites": {"Na": {"Vzz_1e21_V_per_m2": 0.43, "asymmetry": 0.88, "Vzz_axis": "along a", "isotope": "23Na", "quadrupole_coupling_size_MHz": 1.09, "highest_NQR_line_MHz": 0.611}, "Pb": {"Vzz_1e21_V_per_m2": -19.7, "asymmetry": 0.88}, "U": {"Vzz_1e21_V_per_m2": null}, "F1": {"Vzz_1e21_V_per_m2": 2.46, "asymmetry": 0.21}, "F2": {"Vzz_1e21_V_per_m2": 3.21, "asymmetry": 0.64}, "F3": {"Vzz_1e21_V_per_m2": 2.74, "asymmetry": 0.46}}}, "structure": {"cell": {"a": 4.012, "b": 5.616, "c": 7.987}, "sites": [["Na", "2q", 0, 0, 0.232], ["Pb", "1f", 0.5, 0.5, 0], ["U", "1h", 0.5, 0.5, 0.5], ["F", "2m", 0, 0.2448, 0], ["F", "2n", 0, 0.2764, 0.5], ["F", "4v", 0.5, 0.2555, 0.2811]], "relaxed_in": "r²SCAN+U (U = 1 eV on uranium)", "starting_structure": "a calculated one from the Alexandria database"}, "ground_state": {"method": "r²SCAN+U", "program": "dft", "energy_above_hull_meV_per_atom": 35, "magnetic_order": "antiferromagnetic"}, "notes_on_the_results": {"notes": ["In 10²¹ V/m², Vzz comes out as −11.6 (asymmetry 0.62) at U. That isn't given as a value, since the f shell may be partly filled, and this calculation can't be relied on for which of its orbitals are filled.", "Where the asymmetry is near 1, Vzz's sign and axis say little.", "The remaining notes are on the crystal's structure and ground state.", "The electrons with a U may settle in several states, and this is the lowest that a search found in this cell."]}, "run_times": {"this_property": ["r²SCAN+U single point with electric field gradients (24 atoms, 120 k-points, spin-polarised): 30 s on 16 vCPUs (Intel Xeon)."]}}